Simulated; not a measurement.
{"series": "Core levels of the products of the adsorption of compounds of Al on β-Si₃N₄(0001) with 6.0 F and 6.0 NH per nm²", "what_changes": "the ligands", "about": "These values are gathered from the members' own records, and the series may have further members that aren't given here. A pair of members is compared in the methods that have both. The methods disagree on it if two put it in opposite orders, each by more than any stated margin, and it's otherwise too close to tell if one is within that margin. Signs are counted likewise. A percentage is null where the mean size is within the margin. Agreement between methods doesn't show that they're right.", "quantities": [{"quantity": "Al 2p3/2 binding energy from the clean face's vacuum level, in eV", "methods_and_checks": ["Plane-wave PAW DFT in VASP 6.6.1, as the difference of total energies with and without a core hole, corrected on a surface for the hole's periodic images. Each functional takes the same structure, which r²SCAN+rVV10 in our DFT code relaxed, mostly from a learned potential's proposal. Each element's binding energies are tied to one measured line, so the functionals' agreement on their size shows little, and it's their changes between members that test them. The runs have a frozen core, and on our test molecules r²SCAN's 2p shifts of Al, Si, P and S were on average 6 to 7% larger than all-electron PySCF's, by up to 0.6 eV, and some metals' were off by as large a share or more. A small shift whose initial- and final-state parts nearly cancel can be off by a larger one. A member with unlike atoms of an element gives the sort that its note names. Unless the quantity names an element, that atom can be of another element from one member to the next, as the one that binds comes first. Outside metals each face has its own zero, its vacuum level, so a change of binding energy between faces includes that of their potentials, and spectra wouldn't show it as it stands. Members can differ in their site and coverage, and their own records have the known errors."], "members": [{"member": "AlMe3", "note": "2p3/2 of Al in C2H6Al, bonded to 2 C, and to F of the surface; its sort is unchecked against measurements", "r²SCAN": 79.76, "HSE06": 79.78, "PBEsol": 79.62}, {"member": "AlMe2(OiPr)", "note": "2p3/2 of Al in C4H10AlO, bonded to O and C, and to 2 F of the surface; its sort is unchecked against measurements", "r²SCAN": 79.38, "HSE06": 79.37, "PBEsol": 79.21}, {"member": "AlEt3", "note": "2p3/2 of Al in C4H10Al, bonded to 2 C, and to 2 F of the surface; its sort is unchecked against measurements", "r²SCAN": 78.88, "HSE06": 78.87, "PBEsol": 78.75}], "agreement": {"margin": 0.1, "all methods": {"on_each_member's_sign": {"agree": 3, "disagree": 0}, "on_each_pair's_order": {"agree": 3, "disagree": 0}}, "HSE06 against r²SCAN": {"on_each_member's_sign": {"agree": 3, "disagree": 0}, "on_each_pair's_order": {"agree": 3, "disagree": 0}, "mean_difference": 0.0, "mean_absolute_difference_as_percent_of_the_mean_size": 0.0, "mean_absolute_difference_in_changes_between_members_as_percent_of_their_mean_size": 3.4}, "PBEsol against r²SCAN": {"on_each_member's_sign": {"agree": 3, "disagree": 0}, "on_each_pair's_order": {"agree": 3, "disagree": 0}, "mean_difference": -0.147, "mean_absolute_difference_as_percent_of_the_mean_size": 0.2, "mean_absolute_difference_in_changes_between_members_as_percent_of_their_mean_size": 4.5}}}, {"quantity": "shift of the named atom's line from the free molecule's, in eV", "methods_and_checks": ["Plane-wave PAW DFT in VASP 6.6.1, as the difference of total energies with and without a core hole, corrected on a surface for the hole's periodic images. Each functional takes the same structure, which r²SCAN+rVV10 in our DFT code relaxed, mostly from a learned potential's proposal. Each element's binding energies are tied to one measured line, so the functionals' agreement on their size shows little, and it's their changes between members that test them. The runs have a frozen core, and on our test molecules r²SCAN's 2p shifts of Al, Si, P and S were on average 6 to 7% larger than all-electron PySCF's, by up to 0.6 eV, and some metals' were off by as large a share or more. A small shift whose initial- and final-state parts nearly cancel can be off by a larger one. A member with unlike atoms of an element gives the sort that its note names. Unless the quantity names an element, that atom can be of another element from one member to the next, as the one that binds comes first. Outside metals each face has its own zero, its vacuum level, so a change of binding energy between faces includes that of their potentials, and spectra wouldn't show it as it stands. Members can differ in their site and coverage, and their own records have the known errors."], "members": [{"member": "AlMe3", "note": "2p3/2 of Al in C2H6Al, bonded to 2 C, and to F of the surface; counted from free AlMe3's Al bonded to 3 C; its sort is unchecked against measurements", "r²SCAN": 0.42, "HSE06": 0.48, "PBEsol": 0.3}, {"member": "AlMe2(OiPr)", "note": "2p3/2 of Al in C4H10AlO, bonded to O and C, and to 2 F of the surface; counted from free AlMe2(OiPr)'s Al bonded to O and 2 C; its sort is unchecked against measurements", "r²SCAN": -0.06, "HSE06": -0.06, "PBEsol": -0.16}, {"member": "AlEt3", "note": "2p3/2 of Al in C4H10Al, bonded to 2 C, and to 2 F of the surface; counted from free AlEt3's Al bonded to 3 C; its sort is unchecked against measurements", "r²SCAN": -0.02, "HSE06": -0.01, "PBEsol": -0.12}], "agreement": {"margin": 0.1, "all methods": {"on_each_member's_sign": {"agree": 1, "disagree": 0, "too_close_to_tell": 2}, "on_each_pair's_order": {"agree": 2, "disagree": 0, "too_close_to_tell": 1}}, "HSE06 against r²SCAN": {"on_each_member's_sign": {"agree": 1, "disagree": 0, "too_close_to_tell": 2}, "on_each_pair's_order": {"agree": 2, "disagree": 0, "too_close_to_tell": 1}, "mean_difference": 0.0233, "mean_absolute_difference_as_percent_of_the_mean_size": 14.0, "mean_absolute_difference_in_changes_between_members_as_percent_of_their_mean_size": 12.5}, "PBEsol against r²SCAN": {"on_each_member's_sign": {"agree": 1, "disagree": 0, "too_close_to_tell": 2}, "on_each_pair's_order": {"agree": 2, "disagree": 0, "too_close_to_tell": 1}, "mean_difference": -0.107, "mean_absolute_difference_as_percent_of_the_mean_size": 64.0, "mean_absolute_difference_in_changes_between_members_as_percent_of_their_mean_size": 4.2}}}, {"quantity": "C 1s binding energy from the clean face's vacuum level, in eV", "methods_and_checks": ["Plane-wave PAW DFT in VASP 6.6.1, as the difference of total energies with and without a core hole, corrected on a surface for the hole's periodic images. Each functional takes the same structure, which r²SCAN+rVV10 in our DFT code relaxed, mostly from a learned potential's proposal. Each element's binding energies are tied to one measured line, so the functionals' agreement on their size shows little, and it's their changes between members that test them. The runs have a frozen core, and on our test molecules r²SCAN's 2p shifts of Al, Si, P and S were on average 6 to 7% larger than all-electron PySCF's, by up to 0.6 eV, and some metals' were off by as large a share or more. A small shift whose initial- and final-state parts nearly cancel can be off by a larger one. A member with unlike atoms of an element gives the sort that its note names. Unless the quantity names an element, that atom can be of another element from one member to the next, as the one that binds comes first. Outside metals each face has its own zero, its vacuum level, so a change of binding energy between faces includes that of their potentials, and spectra wouldn't show it as it stands. Members can differ in their site and coverage, and their own records have the known errors."], "members": [{"member": "AlMe3", "note": "1s of C in CH3, bonded to 3 H, and to Si of the surface; its sort is unchecked against measurements", "r²SCAN": 289.82, "HSE06": 289.87, "PBEsol": 289.79}, {"member": "AlMe2(OiPr)", "note": "1s of C in CH3, bonded to 3 H, and to Si of the surface; its sort is unchecked against measurements", "r²SCAN": 289.19, "HSE06": 289.24, "PBEsol": 289.22}, {"member": "AlEt3", "note": "1s of C in C2H5, bonded to 2 H and C, and to Si of the surface; its sort is unchecked against measurements", "r²SCAN": 289.35, "HSE06": 289.42, "PBEsol": 289.42}], "agreement": {"margin": 0.1, "all methods": {"on_each_member's_sign": {"agree": 3, "disagree": 0}, "on_each_pair's_order": {"agree": 3, "disagree": 0}}, "HSE06 against r²SCAN": {"on_each_member's_sign": {"agree": 3, "disagree": 0}, "on_each_pair's_order": {"agree": 3, "disagree": 0}, "mean_difference": 0.0567, "mean_absolute_difference_as_percent_of_the_mean_size": 0.0, "mean_absolute_difference_in_changes_between_members_as_percent_of_their_mean_size": 3.2}, "PBEsol against r²SCAN": {"on_each_member's_sign": {"agree": 3, "disagree": 0}, "on_each_pair's_order": {"agree": 3, "disagree": 0}, "mean_difference": 0.0233, "mean_absolute_difference_as_percent_of_the_mean_size": 0.0, "mean_absolute_difference_in_changes_between_members_as_percent_of_their_mean_size": 15.9}}}, {"quantity": "shift from the substrate's own line, of a surface atom that the species has changed, in eV", "methods_and_checks": ["Plane-wave PAW DFT in VASP 6.6.1, as the difference of total energies with and without a core hole, corrected on a surface for the hole's periodic images. Each functional takes the same structure, which r²SCAN+rVV10 in our DFT code relaxed, mostly from a learned potential's proposal. Each element's binding energies are tied to one measured line, so the functionals' agreement on their size shows little, and it's their changes between members that test them. The runs have a frozen core, and on our test molecules r²SCAN's 2p shifts of Al, Si, P and S were on average 6 to 7% larger than all-electron PySCF's, by up to 0.6 eV, and some metals' were off by as large a share or more. A small shift whose initial- and final-state parts nearly cancel can be off by a larger one. A member with unlike atoms of an element gives the sort that its note names. Unless the quantity names an element, that atom can be of another element from one member to the next, as the one that binds comes first. Outside metals each face has its own zero, its vacuum level, so a change of binding energy between faces includes that of their potentials, and spectra wouldn't show it as it stands. Members can differ in their site and coverage, and their own records have the known errors."], "members": [{"member": "AlMe3", "note": "2p3/2 of surface Si bonded to 3 N, and to C of the species; its sort is unchecked against measurements", "r²SCAN": -0.16, "HSE06": -0.17, "PBEsol": -0.13}, {"member": "AlMe2(OiPr)", "note": "2p3/2 of surface Si bonded to 3 N, and to C of the species; its sort is unchecked against measurements", "r²SCAN": -0.32, "HSE06": -0.34, "PBEsol": -0.28}, {"member": "AlEt3", "note": "2p3/2 of surface Si bonded to 3 N, and to C of the species; its sort is unchecked against measurements", "r²SCAN": -0.39, "HSE06": -0.39, "PBEsol": -0.34}], "agreement": {"margin": 0.1, "all methods": {"on_each_member's_sign": {"agree": 3, "disagree": 0}, "on_each_pair's_order": {"agree": 2, "disagree": 0, "too_close_to_tell": 1}}, "HSE06 against r²SCAN": {"on_each_member's_sign": {"agree": 3, "disagree": 0}, "on_each_pair's_order": {"agree": 2, "disagree": 0, "too_close_to_tell": 1}, "mean_difference": -0.01, "mean_absolute_difference_as_percent_of_the_mean_size": 3.4, "mean_absolute_difference_in_changes_between_members_as_percent_of_their_mean_size": 8.7}, "PBEsol against r²SCAN": {"on_each_member's_sign": {"agree": 3, "disagree": 0}, "on_each_pair's_order": {"agree": 2, "disagree": 0, "too_close_to_tell": 1}, "mean_difference": 0.04, "mean_absolute_difference_as_percent_of_the_mean_size": 13.8, "mean_absolute_difference_in_changes_between_members_as_percent_of_their_mean_size": 8.7}}}]}